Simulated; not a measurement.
{"formula": "Ti8Zn2C3N3", "space_group": "P-3m1", "property": "Bader charges", "method": {"name": "r²SCAN, with Bader's analysis of the density", "program": "our DFT code", "known_error": "In our tests on over 100 crystals, our DFT code's and VASP's mean charges of an element differed by 0.01 e in the median, and by about 0.3 e at most, in perchlorates, where our DFT code's match a calculation with all the electrons."}, "notes": ["Sites are numbered by element in the order of the structure's list, and are given only where an element's atoms differ by 0.05 e or more.", "A Bader charge is not an oxidation state: in a salt it's usually smaller, and in an alloy it also counts how the atoms share the space.", "Our own script averages the atoms' charges, and gives any maximum of the density on a bond between two like atoms of a non-metal or metalloid to those atoms.", "Electrons between the atoms, as in an electride, count as an atom's unless the density has a maximum there."], "structure": {"cell": {"a": 3.035, "c": 23.234}, "sites": [["Ti", "2c", 0, 0, 0.1564], ["Ti", "2c", 0, 0, 0.3475], ["Ti", "2d", "1/3", "2/3", 0.0521], ["Ti", "2d", "1/3", "2/3", 0.4468], ["Zn", "2d", "1/3", "2/3", 0.253], ["C", "1a", 0, 0, 0], ["C", "2d", "1/3", "2/3", 0.8896], ["N", "1b", 0, 0, 0.5], ["N", "2d", "1/3", "2/3", 0.6052]], "relaxed_in": "r²SCAN", "starting_structure": "a calculated one from the Open Quantum Materials Database"}, "values": {"mean_charges_e": {"Ti": 1.64, "Zn": -0.91, "C": -1.9, "N": -1.86}, "charges_of_unlike_sites_e": {"Ti1": 1.53, "Ti2": 1.45, "Ti3": 1.76, "Ti4": 1.82, "N1": -1.82, "N2": -1.88}, "mean_basin_volumes_Å3": {"Ti": 8.9, "Zn": 21.1, "C": 12.5, "N": 11.5}}, "ground_state": {"method": "r²SCAN", "program": "our DFT code", "energy_above_hull_meV_per_atom": 62, "magnetic_order": "none"}, "run_times": {"this_property": ["Our DFT code, r²SCAN single point with Bader charges (16 atoms, 576 k-points): 22 s on 16 vCPUs (Intel Xeon)."]}}